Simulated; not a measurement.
{"formula": "Na2Mn2CrO6", "space_group": "C2", "property": "Bader charges", "method": {"name": "r²SCAN+U (U = 1.7 eV on Mn and 1 eV on Cr), with Bader's analysis of the density", "program": "our DFT code", "known_error": "In our tests on over 100 crystals, our DFT code's and VASP's mean charges of an element differed by 0.01 e in the median, and by about 0.3 e at most, in perchlorates, where our DFT code's match a calculation with all the electrons."}, "notes": ["Sites are numbered by element in the order of the structure's list, and are given only where an element's atoms differ by 0.05 e or more.", "A Bader charge is not an oxidation state: in a salt it's usually smaller, and in an alloy it also counts how the atoms share the space.", "Our own script averages the atoms' charges, and gives any maximum of the density on a bond between two like atoms of a non-metal or metalloid to those atoms.", "The remaining notes are on the crystal's structure and ground state.", "In our tests on oxides, the gap in r²SCAN with a U missed measured ones by 0.5 eV on average, and was about as often too wide as too narrow.", "r²SCAN+U can choose the wrong magnetic order, or give one to a crystal that really has none.", "With a U, an order of the d orbitals can distort a crystal far more than it really does."], "structure": {"cell": {"a": 5.18, "b": 8.678, "c": 5.741, "beta": 108.85}, "sites": [["Na", "2a", 0, 0, 0], ["Na", "2a", 0, 0.3377, 0], ["Mn", "2b", 0, 0.5002, 0.5], ["Mn", "2b", 0, 0.8314, 0.5], ["Cr", "2b", 0, 0.1698, 0.5], ["O", "4c", 0.206, 0.3436, 0.6983], ["O", "4c", 0.2299, 0.6655, 0.6845], ["O", "4c", 0.2355, 0.9974, 0.6819]], "relaxed_in": "r²SCAN+U (U = 1.7 eV on Mn and 1 eV on Cr)", "starting_structure": "a calculated one from the Alexandria database"}, "values": {"mean_charges_e": {"Na": 0.88, "Mn": 1.88, "Cr": 1.84, "O": -1.23}, "charges_of_unlike_sites_e": {"Mn1": 1.97, "Mn2": 1.8}, "mean_basin_volumes_Å3": {"Na": 8.1, "Mn": 7.4, "Cr": 7.8, "O": 13.8}}, "ground_state": {"method": "r²SCAN+U", "program": "our DFT code", "energy_above_hull_meV_per_atom": 17, "magnetic_order": "ferrimagnetic"}, "notes_on_the_results": {"notes": ["The remaining notes are on the crystal's structure and ground state.", "The crystal's relaxation began in space group C2/m with 11 atoms in the primitive cell, and didn't keep that symmetry.", "Against the structure on which the magnetic orders were first compared, the lowest one's relaxation shifts atoms by up to 0.11 Å."]}, "run_times": {"this_property": ["Our DFT code, r²SCAN+U single point with Bader charges (11 atoms, 336 k-points, spin-polarised): 57 s on 16 vCPUs (Intel Xeon)."]}}